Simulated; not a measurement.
{"formula": "BiCrO3", "space_group": "R3c", "property": "orbital make-up of the electronic states", "method": {"name": "r²SCAN+U (U = 1 eV on Cr), with Löwdin's projections of the states", "program": "our DFT code", "known_error": "In our tests on eleven compounds of Cr to Ni, VASP's U, which acts on other orbitals than our DFT code's, gave the d states 1 to 9 points more of the valence edge, in one made the lowest empty state another band's, and moved the d states' centre up by up to 0.4 eV and the anion's p down by up to 0.6 in the five where those were compared, while another choice of orbitals often changes a share by 10 to 60% of itself."}, "notes": ["Our DFT code projects the states on free atoms' orbitals, made orthogonal by Löwdin's method, and our own script averages over energy, so counts and shares are approximate.", "A shell's centre is the mean energy of the middle 80% of its filled states, over all its element's atoms, and its marks are the means around their 10% and 90% points. Its count includes its share of the bonds, so a formally empty shell has one too.", "What a shell has below the lowest energy that is counted, as in the 2s bands of N, O and F, is left out, so its count can be short.", "Energies are from the valence-band top, and states are counted down to −12 eV, or −17 for Bi 6s. A shell may have gaps between its marks, so its centre is a mean and needn't be a level. Weight in a distant band can pull a mark far out, and the centre too.", "The U lowers the filled states of the shell that it acts on and raises the empty ones, so these figures depend on its size.", "The shares of the highest filled and the lowest empty state are means over any states that are degenerate with them. Those within 0.3 eV can differ, since a flatter band nearby can outweigh that state.", "The rest of the states lies in shells that aren't named, such as most elements' outer s, or in no orbital, as between the atoms. Most metals' empty p shells aren't projected on, so their neighbours' counts and shares take in part of that weight.", "These states are calculated without spin–orbit coupling, which would split Bi 6p.", "The remaining notes are on the crystal's structure and ground state.", "In our tests on oxides, the gap in r²SCAN with a U missed measured ones by 0.5 eV on average, and was about as often too wide as too narrow.", "With spin–orbit coupling a gap in r²SCAN+U is usually too narrow, so it needn't be nearer the real one than the gap without.", "r²SCAN+U can choose the wrong magnetic order, or give one to a crystal that really has none."], "values": {"filled_shells": {"Bi 6s": {"electrons_per_atom": 1.8, "centre_eV": -8.83, "lower_mark_eV": -10.4, "upper_mark_eV": -1.7}, "Bi 6p": {"electrons_per_atom": 1.3, "centre_eV": -4.23, "lower_mark_eV": -5.9, "upper_mark_eV": -1.3}, "Cr 3d": {"electrons_per_atom": 4.1, "centre_eV": -2.36, "lower_mark_eV": -5.3, "upper_mark_eV": -0.3}, "O 2p": {"electrons_per_atom": 5.0, "centre_eV": -3.38, "lower_mark_eV": -5.6, "upper_mark_eV": -1.1}}, "shares_within_0.3_eV_of_the_valence_band_top_percent": {"O 2p": 46, "Cr 3d": 45, "Bi 6s": 4, "Bi 6p": 3, "the rest": 3}, "shares_within_0.3_eV_of_the_conduction_band_bottom_percent": {"Cr 3d": 47, "Bi 6p": 28, "O 2p": 9, "the rest": 16}, "shares_of_the_highest_filled_state_percent": {"O 2p": 57, "Cr 3d": 30, "Bi 6p": 6, "Bi 6s": 5, "the rest": 2}, "shares_of_the_lowest_empty_state_percent": {"Bi 6p": 52, "Cr 3d": 18, "O 2p": 10, "the rest": 21}}, "structure": {"cell": {"a": 5.522, "c": 13.591}, "sites": [["Bi", "6a", 0, 0, 0], ["Cr", "6a", 0, 0, 0.222], ["O", "18b", 0.1093, 0.3501, 0.295]], "relaxed_in": "r²SCAN+U (U = 1 eV on Cr)", "starting_structure": "a calculated one from the Alexandria database"}, "ground_state": {"method": "r²SCAN+U", "program": "our DFT code", "energy_above_hull_meV_per_atom": 18, "magnetic_order": "antiferromagnetic"}, "run_times": {"this_property": ["Our DFT code, r²SCAN+U single point with density of states (10 atoms, 6×6×6 k-mesh, 12×12×12 k-mesh for the density of states, spin-polarised): 47 s on 16 vCPUs (AMD EPYC)."]}}